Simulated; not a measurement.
{"formula": "SrO2", "space_group": "Pnma", "property": "electronic permittivity and Born charges", "method": {"name": "HSE06 perturbation theory, with the ions held, on the structure from r²SCAN", "program": "dft", "known_error": "In our tests of HSE06 on 19 crystals without moments, the electronic permittivity was typically 2% from the measured one, and at worst 35% too low."}, "notes": ["The indices and the reflectance, at normal incidence, hold well below the gap and above the vibrations, and the polarisability is by Clausius and Mossotti's relation. A single permittivity is a mean over directions, and the single index and the reflectance follow from the mean electronic permittivity. The principal indices are listed lowest first, and the birefringence is their spread.", "Tensors have x along a and y in the plane of a and b, and a Born tensor is that of the atom at its site's listed position, with a row for each direction of the field. An element's sites are numbered in the structure's order.", "The structure's stability wasn't tested in HSE06.", "The remaining notes are on the crystal's structure and ground state.", "The crystal's structure is within 0.1 Å of space group Immm.", "The gap in r²SCAN is typically 20 to 30% too narrow, by our tests."], "caution": "The crystal's structure or ground state is in some doubt; see the notes after the results.", "values": {"electronic_permittivity": 2.83, "refractive_index": 1.68, "principal_refractive_indices": [1.619, 1.664, 1.76], "birefringence": 0.142, "reflectance_below_the_gap": 0.065, "electronic_polarisability_Å3_per_formula_unit": 4.12, "electronic_permittivity_tensor": [[2.62, 0, 0], [0, 2.77, 0], [0, 0, 3.1]], "born_charges_e": [{"site": "Sr", "mean": 2.47, "tensor": [[2.4, 0, 0.01], [0, 2.73, 0], [0.03, 0, 2.28]]}, {"site": "O1", "mean": -1.24, "tensor": [[-1.21, 0, -0.01], [0, -1.37, 0], [-0.02, 0, -1.15]]}, {"site": "O2", "mean": -1.23, "tensor": [[-1.19, 0, 0], [0, -1.37, 0], [-0.01, 0, -1.13]]}]}, "structure": {"cell": {"a": 8.463, "b": 4.895, "c": 4.402}, "sites": [["Sr", "4c", 0.125, 0.25, 0.2432], ["O", "4c", 0.3708, 0.25, 0.5745], ["O", "4c", 0.3794, 0.25, 0.9141]], "relaxed_in": "r²SCAN", "starting_structure": "a calculated one from the Materials Project"}, "ground_state": {"method": "r²SCAN", "program": "dft", "energy_above_hull_meV_per_atom": 23, "magnetic_order": "none"}, "notes_on_the_results": {"notes": ["The remaining notes are on the crystal's structure and ground state.", "The crystal's relaxation moved far from the starting structure.", "The crystal lies 23 meV per atom above another structure of this formula, one from OQMD in space group C2/c.", "Another structure of this formula, a measured one (COD 1010114) in space group I4/mmm, lies 13 meV per atom below the crystal."]}, "run_times": {"this_property": ["HSE06 single point (12 atoms, 24 k-points): 13 s on 16 vCPUs (AMD EPYC).", "HSE06 DFPT permittivity and Born charges with their ground state (12 atoms, 24 k-points): 4.1 min on 16 vCPUs (AMD EPYC).", "Together these used 70 vCPU-minutes."]}}